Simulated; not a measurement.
{"formula": "Ba3Sb2Se7", "space_group": "C2/c", "property": "band gap", "method": {"name": "HSE06, without phonons or spin–orbit coupling, but for the values that name the coupling", "program": "dft", "known_error": "In our tests on 150 semiconductors to which it gave 1 to 4 eV, HSE06 missed the measured gap by 0.3 eV on average, and was up to about 1 eV too narrow in ionic ones."}, "notes": ["HSE06's band edges were sought on its k-mesh, at points where the ground state's bands lie at or near their edges, and where its own levels pointed to a narrower gap. So a place that symmetry doesn't fix is usually taken from those bands, and is only rough.", "The change that spin–orbit coupling makes to the gap is from HSE06 made self-consistent with it.", "Coordinates of k are in the reciprocal axes of the conventional cell."], "values": {"band_gap_eV": 1.98, "gap_type": "indirect", "valence_top_at": "zone-boundary point k = (0, 0, 0.5)", "conduction_bottom_at": "near k = (0.27, 0, −0.31)", "least_direct_gap_eV": 2.01, "least_direct_gap_at": "near k = (0.23, 0, −0.37)", "band_gap_with_spin_orbit_eV": 1.94, "gap_type_with_spin_orbit": "indirect, but nearly direct", "least_direct_gap_with_spin_orbit_eV": 1.95}, "structure": {"cell": {"a": 18.955, "b": 12.715, "c": 13.597, "beta": 109.9}, "sites": [["Ba", "8f", 0.099, 0.0055, 0.1721], ["Ba", "8f", 0.1038, 0.4969, 0.174], ["Ba", "8f", 0.1323, 0.2523, 0.4442], ["Sb", "8f", 0.0848, 0.2723, 0.9037], ["Sb", "8f", 0.2341, 0.0281, 0.9916], ["Se", "8f", 0.051, 0.253, 0.1823], ["Se", "8f", 0.0547, 0.2501, 0.632], ["Se", "8f", 0.0812, 0.4801, 0.9109], ["Se", "8f", 0.0852, 0.012, 0.9137], ["Se", "8f", 0.15, 0.2511, 0.1123], ["Se", "8f", 0.2466, 0.1045, 0.6389], ["Se", "8f", 0.2491, 0.1064, 0.3593]], "relaxed_in": "r²SCAN+rVV10", "starting_structure": "a calculated one from the Materials Project"}, "ground_state": {"method": "r²SCAN+rVV10", "program": "dft", "energy_above_hull_meV_per_atom": 0, "band_gap_eV": 1.45, "band_gap_with_spin_orbit_eV": 1.42, "magnetic_order": "none"}, "notes_on_the_results": {"notes": ["At their nearest, the two edges' k-points lie 0.16 Å⁻¹ apart."]}, "run_times": {"this_property": ["HSE06 single point with band energies (48 atoms, 4 k-points, bands at 3 k-points): 51 s on 32 vCPUs (AMD EPYC).", "HSE06+SOC single point with band energies (48 atoms, 4 k-points, bands at 3 k-points): 8.7 min on 32 vCPUs (AMD EPYC).", "Together these used 5.1 vCPU-hours."]}}